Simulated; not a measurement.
{"formula": "SrCuF6", "space_group": "P-1", "property": "band gap", "method": {"name": "HSE06, without phonons or spin–orbit coupling", "program": "dft", "known_error": "In our tests on 44 magnetic insulators of 3d metals, HSE06 missed the measured gap, mostly an edge of absorption, by 0.7 eV on average, and was usually too wide."}, "notes": ["Whether the gap is direct is judged in the zone of the magnetic cell, which is twice as large as the crystal's primitive cell and folds its bands.", "HSE06 can hold up moments and open a false gap in a compound of more than divalent copper that is really a metal.", "The remaining notes are on the crystal's structure and ground state.", "r²SCAN can choose the wrong magnetic order, or give one to a crystal that really has none."], "caution": "The crystal's structure or ground state is in some doubt; see the notes after the results.", "structure": {"cell": {"a": 4.485, "b": 4.69, "c": 5.968, "alpha": 103.17, "beta": 127.47, "gamma": 81.5}, "sites": [["Sr", "1a", 0, 0, 0], ["Cu", "1g", 0, 0.5, 0.5], ["F", "2i", 0.0857, 0.5636, 0.2605], ["F", "2i", 0.2939, 0.1839, 0.5568], ["F", "2i", 0.3961, 0.7477, 0.8227]], "relaxed_in": "r²SCAN", "starting_structure": "a calculated one from the Alexandria database"}, "values": {"band_gap_eV": 1.86, "gap_type": "indirect", "least_direct_gap_eV": 1.95, "sizes_of_the_largest_moments_within_atomic_spheres_μB": {"Cu": 0.55, "F": 0.2}}, "ground_state": {"method": "r²SCAN", "program": "dft", "energy_above_hull_meV_per_atom": 0, "band_gap_eV": 0.33, "magnetic_order": "antiferromagnetic"}, "notes_on_the_results": {"notes": ["The remaining notes are on the crystal's structure and ground state.", "The crystal's relaxation moved far from the starting structure."]}, "run_times": {"this_property": ["HSE06 single point with band energies (16 atoms, 45 k-points, bands at 11 k-points, spin-polarised): 63 s on 16 vCPUs (AMD EPYC)."]}}